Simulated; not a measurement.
{"formula": "KTi5Se8", "space_group": "C2/m", "property": "surface energy and work function", "of": {"face": "(2 0 -1)", "termination": "half a plane of K, with Se at 1.07 Å beneath it as cut"}, "method": {"name": "r²SCAN on a slab", "program": "dft", "known_error": "In our r²SCAN tests on four faces of Fe and Ni, work functions were 0.25 to 1.0 eV too low, and Fe's mean surface energy matched measurement; other magnets' are untested."}, "notes": ["The slab was started in the crystal's magnetic order, and no other was tried at the face.", "The surface stress is rough: in our test on one face of a metal, it went from 0.8 to 1.9 N/m with the mesh and the thickness.", "The moments are sizes, for each element's outermost atoms, however deep those lie. Each is within a sphere whose radius is about 0.4 of its atom's shortest bond, so a change in that bond at the face changes the value by that alone.", "The cut leaves half of one plane on each side, and a face that ends in a whole plane can have very different values.", "The cut breaks 12.0 K–Se (3.48 to 3.63 Å) and 4.8 Ti–Se (2.71 Å) bonds per nm², for the two new faces together.", "The slab is bare and stoichiometric. A learned potential (PET-OMat) chose its cut and starting positions, from which r²SCAN relaxed it. A reconstruction may have been missed, and no other thickness was tried.", "The remaining notes are on the crystal's structure and ground state.", "Without a U, r²SCAN can turn an insulating sulfide or selenide with moments into a metal, as r²SCAN did GaV₄S₈ in our tests, though most such metals had no gap in HSE06 either.", "r²SCAN can give a metal moments that are too large, or that the real one lacks, and can choose the wrong order."], "caution": "Some of these results are doubtful; see the notes after them.", "values": {"surface_energy_J_per_m2": 0.23, "work_function_eV": 3.38, "tensile_surface_stress_averaged_over_directions_N_per_m": 0.1, "outer_atoms_move_out_from_slab_middle_A": {"K": -0.49}, "moment_within_spheres_of_topmost_atoms_μB": {"Ti": 0.32}, "their_moment_within_spheres_in_the_crystal_μB": {"Ti": 0.57}}, "structure": {"cell": {"a": 18.976, "b": 3.656, "c": 9.149, "beta": 104.54}, "sites": [["K", "2a", 0, 0, 0], ["Ti", "2d", 0, 0.5, 0.5], ["Ti", "4i", 0.1545, 0, 0.491], ["Ti", "4i", 0.2088, 0, 0.8522], ["Se", "4i", 0.0737, 0, 0.6704], ["Se", "4i", 0.26, 0, 0.339], ["Se", "4i", 0.3388, 0, 0.0036], ["Se", "4i", 0.4135, 0, 0.6815]], "relaxed_in": "r²SCAN", "starting_structure": "a calculated one from the Materials Project", "slab": {"atoms": 56, "thickness_A": 14.7, "surface_cell": {"a": 7.31, "b": 11.55, "gamma": 99.1}}}, "ground_state": {"method": "r²SCAN", "program": "dft", "energy_above_hull_meV_per_atom": 0, "magnetic_order": "antiferromagnetic", "kind_of_order_is_decided_in_this_method": false}, "notes_on_the_results": {"notes": ["The atoms of so soft a crystal can stay where the learned potential left them, with forces under the limit, so the outer atoms' moves are unsure.", "The remaining notes are on the crystal's structure and ground state.", "The magnetic order is undecided, since the lowest states are too close to rank with confidence."]}, "run_times": {"this_property": ["The learned potential PET-OMat, first guess at the structure, which DFT may not use (28 atoms): 10 s on 4 vCPUs (AMD EPYC).", "The learned potential PET-OMat, screening and relaxations of candidate slabs, 3 runs (at most 96 atoms): from 55 s (1 face) to 3.6 min (10 faces) on 16 vCPUs (AMD EPYC), summing to 6.7 min.", "r²SCAN relaxation in a fixed cell, 4 runs (spin-polarised, cell with vacuum): from 3.9 min (56 atoms, 20 k-points, 6 steps) to 24 min (84 atoms, 10 k-points, 8 steps) on 16 vCPUs, summing to 46 min.", "r²SCAN single point, 7 runs (spin-polarised): from 2.2 min (56 atoms, 45 k-points, cell with vacuum) to 19 min (84 atoms, 30 k-points, cell with vacuum) on 16 vCPUs, summing to 60 min.", "Together these used 30 vCPU-hours.", "These runs were for 4 cuts of its faces together."]}}